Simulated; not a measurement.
{"formula": "Gd3WO6(BO3)", "space_group": "P6_3", "property": "magnetic ordering temperature, exchange couplings and magnons", "method": {"name": "r²SCAN fit to collinear orders' energies, with a classical Monte Carlo", "program": "The DFT code and UppASD 6.0.2", "known_error": "Our tests had too few crystals with such spins to give its error."}, "notes": ["These values belong to the calculated collinear order, which may well not be the real one, and another order would have others.", "The couplings are from the energies of collinear orders, with the relaxed crystal held. 14 runs were made, in cells of up to 56 atoms. The k-meshes have 16 to 45 points.", "The model leaves out anisotropy, which can hold a collinear order against a small gain.", "The Curie–Weiss temperature is much rougher than an ordering temperature, and can have the wrong sign where couplings compete.", "A coupling's neighbours are the number of such pairs that an atom of its first site has, on average.", "With the same couplings, quantum spins S would have mean-field and Curie–Weiss temperatures (S + 1)/S times as large as these classical ones.", "The model leaves out the spins' dipolar energy, which matters where they order at a few kelvin.", "The values leave out spin–orbit coupling.", "The remaining notes are on the crystal's structure and ground state.", "In a wide-gap oxide of Ti, V, Nb, Ta, Mo or W, the gap in r²SCAN is typically 0 to 15% below the measured edge of absorption, by our tests.", "r²SCAN can choose the wrong magnetic order, or give one to a crystal that really has none."], "caution": "Some of these results are doubtful; see the notes after them.", "structure": {"cell": {"a": 8.555, "c": 5.414}, "sites": [["Gd", "6c", 0.083, 0.3583, 0], ["W", "2b", "1/3", "2/3", 0.4585], ["B", "2a", 0, 0, 0.3376], ["O", "6c", 0.0507, 0.1793, 0.3465], ["O", "6c", 0.1353, 0.619, 0.2282], ["O", "6c", 0.1988, 0.7312, 0.6648]], "relaxed_in": "r²SCAN", "starting_structure": "a calculated one from the Materials Project"}, "values": {"curie_temperature_K": null, "mean_field_temperature_K": null, "curie_weiss_temperature_K": -0.97, "model_keeps_the_order": false, "magnon_bandwidth_meV": null, "mean_spins_with_what_they_induce_μB": {"Gd": 7.0}, "chief_couplings": [{"pair": "Gd–Gd", "distance_Å": 3.88, "neighbours": 2, "spins": "67% opposed", "J_meV": -0.16}, {"pair": "Gd–Gd", "distance_Å": 3.88, "neighbours": 2, "spins": "67% opposed", "J_meV": -0.09}, {"pair": "Gd–Gd", "distance_Å": 4.32, "neighbours": 2, "spins": "parallel", "J_meV": 0.12}]}, "ground_state": {"method": "r²SCAN", "program": "dft", "energy_above_hull_meV_per_atom": 0, "magnetic_order": "ferrimagnetic", "kind_of_order_is_decided_in_this_method": false}, "notes_on_the_results": {"notes": ["They are fitted to E = −Σ J e·e over pairs of unit vectors, so a positive J favours parallel spins. There are 7 couplings, out to 6.0 Å, which take in those of longer bonds. Of the couplings, 4 are too small to tell from none, and taken as none. The fit misses the energies by 0.02 meV per spin, where those energies span 0.49 meV per spin. One of the orders lies 0.08 meV per spin below the calculated order.", "All of one atom's couplings add up to: Gd +0.41 meV. In such a sum each counts as positive where it favours this order. In the model, parallel spins lie 0.33 meV per spin above this order, with the structure held.", "Cooled in UppASD, the model ends in a spiral or canted state, 0.12 meV per spin below this order. That gain is 37.2% of the cooled state's energy. In that state the Gd–Gd pairs at 3.88 Å that are parallel in this order have a mean cosine of −0.95, and the Gd–Gd pairs at 4.32 Å that are parallel in this order have a mean cosine of +0.75.", "In a classical Monte Carlo (UppASD) the cooled state orders at 1.4 K, against 2.5 K in mean field. Since that state isn't the collinear order that was calculated, neither of its temperatures is given as a value. In a ferrimagnet the Curie–Weiss temperature describes only the susceptibility far above the transition, and says little about the transition itself.", "The remaining notes are on the crystal's structure and ground state.", "The magnetic order is undecided, since the lowest states are too close to rank with confidence.", "The gap depends on the order: in r²SCAN and on the same k-points, another state, with opposed spins and no net moment, has a gap that is 0.07 eV wider."]}, "run_times": {"this_property": ["r²SCAN single point, 13 runs (spin-polarised): from 16 s (28 atoms, 45 k-points) to 87 s (56 atoms, 3×3×3 k-mesh) on 16 vCPUs (AMD EPYC), summing to 9.0 min.", "r²SCAN single point (28 atoms, 45 k-points, spin-polarised): 44 s on 4 vCPUs (AMD EPYC).", "UppASD, classical Heisenberg Monte Carlo temperature scan with the model's ground state (6 spins and 18 couplings per cell, supercells of some thousands of spins): 42 s on 16 vCPUs (AMD EPYC).", "Together these used 2.6 vCPU-hours."]}}